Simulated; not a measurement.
{"formula": "Cs3Mo2Br9", "space_group": "P6_3/mmc", "property": "lattice thermal conductivity", "of": {"temperature_K": 300}, "method": {"name": "the phonons' Boltzmann equation with three-phonon, four-phonon and isotope scattering but none by spins, and wave-like tunnelling between branches, on forces from r²SCAN+U+rVV10", "program": "The DFT code, phono3py 4.13 and FourPhonon 1.3, with our own scripts for the force constants", "known_error": "In our test of r²SCAN near 300 K on 7 crystals with such strongly damped phonons, it was typically a factor of 1.4 from the measured value, and mostly too low. None of those was a metal or a magnet, or held hydrogen."}, "notes": ["The conductivity is a mean over directions, for the perfect lattice as it is at 0 K, whether or not that survives to this temperature.", "The force constants were fitted to the forces in 22 randomly displaced supercells, with Born charges found by perturbation theory with PBEsol+U, on the crystal as relaxed in that, with a U of 4.38 eV on Mo.", "The strongest bonds set the cubic forces' share, which says little of a loosely held atom.", "The carriers' medians are weighted by the heat that each mode carries, and that of the free path needn't be the product of the other two. These medians follow whichever modes still carry the heat, so more scattering can raise them.", "Branches are counted from the lowest at each wavevector.", "The phonons' mesh has 243 wavevectors, and a listed mode's share of the heat is that of all its equivalent wavevectors together. The modes nearest Γ also stand for the longer waves that the mesh misses, so their shares, and those of the lowest frequencies, depend on the mesh.", "Tunnelling between branches is in the conductivity, and is left out of the shares of the heat and of the medians.", "An element's sites are numbered in the order in which the structure lists them.", "The heat capacity and the diffusivity too are the vibrations' alone.", "Wavevectors q are in the reciprocal axes of the conventional cell.", "The remaining notes are on the crystal's structure and ground state.", "r²SCAN+U+rVV10 can choose the wrong magnetic order, or give one to a crystal that really has none."], "caution": "Some of these results are doubtful; see the notes after them.", "values": {"conductivity_W_per_m_K": 0.42, "conductivity_by_axis_W_per_m_K": {"a": 0.41, "b": 0.41, "c": 0.43}, "isotopically_pure_conductivity_W_per_m_K": 0.43, "conductivity_in_100_nm_grains_W_per_m_K": 0.37, "conductivity_by_axis_within_one_100_nm_grain_W_per_m_K": {"a": 0.36, "b": 0.36, "c": 0.39}, "frequency_below_which_heat_is_carried_in_100_nm_grains_cm-1": {"50%": 26, "90%": 66}, "percent_of_heat_by_the_lowest_three_branches_in_100_nm_grains": 46, "lattice_thermal_diffusivity_mm2_per_s": 0.35, "isochoric_heat_capacity_MJ_per_m3_K": 1.2, "heat_carriers": {"median_free_path_nm": 9.8, "median_speed_km_per_s": 1.3, "median_lifetime_ps": 6.8, "percent_of_heat_capacity_that_carries_half_the_heat": 1.0}, "frequency_below_which_heat_is_carried_cm-1": {"50%": 23, "90%": 59}, "percent_of_heat_by_frequency_cm-1": {"0 to 25": 54, "25 to 50": 34, "50 to 75": 5, "75 to 100": 1, "100 to 125": 0, "125 to 150": 0, "150 to 175": 1, "175 to 200": 0, "200 to 225": 0, "over 225": 5}, "percent_of_heat_by_branch": {"1": 16, "2": 19, "3": 15, "4": 6, "5": 15, "6": 7, "7 to 84": 23}, "modes_that_carry_the_most_heat": [{"branch": 3, "at": "q = (1/9, 0, 0)", "equivalent_wavevectors": 6, "frequency_cm-1": 14, "speed_km_per_s": 2.5, "lifetime_ps": 21, "percent_of_heat": 7.3}, {"branch": 2, "at": "q = (1/9, 0, 1/3)", "equivalent_wavevectors": 12, "frequency_cm-1": 12, "speed_km_per_s": 1.5, "lifetime_ps": 20, "percent_of_heat": 5.0}, {"branch": 5, "at": "q = (1/9, 0, 1/3)", "equivalent_wavevectors": 12, "frequency_cm-1": 18, "speed_km_per_s": 2.0, "lifetime_ps": 9.7, "percent_of_heat": 4.2}, {"branch": 2, "at": "q = (1/9, 0, 0)", "equivalent_wavevectors": 6, "frequency_cm-1": 8, "speed_km_per_s": 1.4, "lifetime_ps": 31, "percent_of_heat": 3.6}, {"branch": 1, "at": "q = (1/9, 0, 1/3)", "equivalent_wavevectors": 12, "frequency_cm-1": 11, "speed_km_per_s": 1.3, "lifetime_ps": 18, "percent_of_heat": 3.5}, {"branch": 5, "at": "q = (0, 0, 1/3)", "equivalent_wavevectors": 2, "frequency_cm-1": 14, "speed_km_per_s": 2.3, "lifetime_ps": 23, "percent_of_heat": 3.0}, {"branch": 5, "at": "q = (1/9, 1/9, 1/3)", "equivalent_wavevectors": 12, "frequency_cm-1": 26, "speed_km_per_s": 2.0, "lifetime_ps": 7.0, "percent_of_heat": 2.5}, {"branch": 1, "at": "q = (1/9, 0, 0)", "equivalent_wavevectors": 6, "frequency_cm-1": 6, "speed_km_per_s": 1.1, "lifetime_ps": 32, "percent_of_heat": 2.4}], "heat_capacity_weighted_anharmonic_linewidth_percent_of_frequency": 4.5, "cubic_forces_at_classical_thermal_displacements_percent_of_harmonic": 23, "four_phonon_percent_of_heat_carrying_phonons_scattering": 14, "tunnelling_percent_of_conductivity": 22}, "structure": {"cell": {"a": 7.562, "c": 18.949}, "sites": [["Cs", "2b", 0, 0, 0.25], ["Cs", "4f", "1/3", "2/3", 0.0732], ["Mo", "4f", "1/3", "2/3", 0.6621], ["Br", "6h", 0.5046, 0.0092, 0.25], ["Br", "12k", 0.17, 0.34, 0.5878]], "relaxed_in": "r²SCAN+U+rVV10 (U = 2.7 eV on Mo)", "starting_structure": "a measured one from the Crystallography Open Database"}, "ground_state": {"method": "r²SCAN+U+rVV10", "program": "dft", "energy_above_hull_meV_per_atom": 0, "magnetic_order": "antiferromagnetic"}, "notes_on_the_results": {"notes": ["The forces are those of the antiferromagnetic state that was calculated, at 0 K. Its spins then have less symmetry than the crystal, so the fit averages the force constants over their domains, and misses the harmonic forces by 0.4%. Heat that the spins carry is left out, and so is their scattering of phonons. That scattering would lower the lattice's part, above all where the spins are disordered. In our test at 300 K, MnF₂, MnO and MnTe, and NiO and Fe₂O₃ with a U, came out at 0.7 to 1.4 times their measured conductivities, but Cr₂O₃ at 3.4 times.", "The conductivity would be 14% higher without four-phonon scattering, and 1% lower in the relaxation-time approximation.", "Our own correction for the longest sound waves, which phono3py's mesh samples poorly, gives 10% of the conductivity.", "The grains' walls are taken to scatter every phonon. The conductivity in grains includes 0.09 W/(m K) of tunnelling, which was calculated again with the walls' scattering added to the modes' widths. The values by axis within one grain include tunnelling.", "Tunnelling isn't calculated again for the mean values without four-phonon scattering and with one isotope of each element, but is held at 0.09 W/(m K).", "By the fitted force constants, the lowest optical mode at Γ is 20 cm⁻¹, moving the atoms mostly perpendicular to c, with 56% of its kinetic energy on Br (50% on Br2) and 39% on Cs (39% on Cs2); and the lowest mode of the waves that double the cell, at A, is 10 cm⁻¹, moving the atoms mostly perpendicular to c, with 55% of its kinetic energy on Br (38% on Br2 and 18% on Br1), 31% on Cs (22% on Cs2) and 14% on Mo. Under 40 cm⁻¹ the fit can be off by tens of cm⁻¹, and can hide a weak instability. A mode can be low because its atoms are heavy, so these shares needn't show which atom is held most loosely.", "At 300 K its phonons are strongly damped. Heat then also shifts their frequencies, which is left out, and can change the value by a third or more.", "A separate calculation of its harmonic spectrum, by frozen waves, found no imaginary mode at its own wavevectors.", "The remaining notes are on the crystal's structure and ground state.", "A U works against bonds between atoms of Mo or W, and favours moments in their place. In this crystal, atoms of Mo or W have moments, and their polyhedra share edges or faces. Not all such neighbours really bond. But if these do, their moments, their couplings and the gap may be false, and a form with shorter bonds may be more stable.", "The gap in r²SCAN+U+rVV10 may be too narrow, but a U on Mo or W can also open a gap in a crystal that is really a metal."]}, "run_times": {"this_property": ["Drawing of randomly displaced supercells: 3 s on 4 vCPUs (AMD EPYC).", "r²SCAN+U+rVV10 single point, 26 runs (spin-polarised): from 61 s (168 atoms, 1 k-point) to 5.7 min (280 atoms, 2 k-points) on 16 vCPUs, summing to 66 min.", "PBEsol+U single point, 2 runs (56 atoms, spin-polarised): 17 s (6 k-points) and 40 s (30 k-points) on 16 vCPUs (AMD EPYC).", "PBEsol+U relaxation (56 atoms, 6 k-points, spin-polarised, 5 steps): 30 s on 16 vCPUs (AMD EPYC).", "PBEsol+U single point with band energies, 2 runs (56 atoms, 30 k-points, bands at 29 k-points, spin-polarised): 85 to 97 s each on 16 vCPUs (AMD EPYC).", "PBEsol+U DFPT permittivity and Born charges with their ground state (56 atoms, 8 k-points, further k-points of its own for the field's response, spin-polarised): 1.9 min on 16 vCPUs (AMD EPYC).", "phono3py and FourPhonon, phonon Boltzmann transport with three-phonon scattering and randomly sampled four-phonon processes, after a fit of force constants to given forces (28 atoms, 243 three-phonon q-points): 3.7 min on 16 vCPUs (AMD EPYC).", "Together these used 20 vCPU-hours."]}}